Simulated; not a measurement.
{"formula": "Cu5SnO4(BO3)2", "space_group": "P2_1/c", "property": "effective masses", "method": {"name": "r²SCAN without spin–orbit coupling or phonons, as the bare bands' conductivity masses, averaged over each edge's carriers at 300 K", "program": "The DFT code and BoltzTraP2 26.3.1", "known_error": "We have no test on magnets or on bands as narrow as its holes', whose masses depend strongly on the functional, and whose real carriers often hop as small polarons."}, "notes": ["A carrier's mass is the harmonic mean over directions.", "The distance to the next band is the least at one k-point, among the states within 0.1 eV of the edge.", "A density-of-states mass is that of one band with both spins which would hold as many carriers.", "The moments are held in their order, which a real crystal may have lost at 300 K. Another order, even of nearly the same energy, can halve or double a heavy mass.", "The calculated cell is nearly 2 copies of a smaller one. That folds the bands, so the next band can be the same one, brought from another wavevector.", "The remaining notes are on the crystal's structure and ground state.", "r²SCAN can choose the wrong magnetic order, or give one to a crystal that really has none."], "caution": "Some of these results are doubtful; see the notes after them.", "values": {"electron_mass_mₑ": 2.0, "electron_masses_by_direction_mₑ": {"at 5° from c": 1.1, "at 5° from the normal to the bc plane": 2.8, "along b": 3.6}, "electron_density_of_states_mass_mₑ": 1.2, "effective_density_of_conduction_states_at_300_K_per_cm3": 3.3e+19, "distance_to_the_next_conduction_band_of_its_spin_eV": 0.03, "distance_to_the_conduction_bottom_of_the_other_spin_eV": 0.16, "hole_mass_mₑ": 4.7, "hole_masses_by_direction_mₑ": {"at 2° from a": 3.2, "along b": 5.7, "at 2° from the normal to the ab plane": 6.8}, "hole_density_of_states_mass_mₑ": 3.5, "effective_density_of_valence_states_at_300_K_per_cm3": 1.7e+20, "distance_to_the_next_valence_band_of_its_spin_eV": 0.0, "distance_to_the_valence_top_of_the_other_spin_eV": 0.03}, "structure": {"cell": {"a": 6.397, "b": 9.599, "c": 12.184, "beta": 94.2}, "sites": [["Cu", "2a", 0, 0, 0], ["Cu", "2b", 0.5, 0, 0], ["Cu", "4e", 0.0243, 0.0001, 0.2792], ["Cu", "4e", 0.2028, 0.7339, 0.6233], ["Cu", "4e", 0.2596, 0.5188, 0.9994], ["Cu", "4e", 0.4644, 0.5236, 0.225], ["Sn", "4e", 0.2906, 0.2352, 0.8762], ["B", "4e", 0.1804, 0.7247, 0.3675], ["B", "4e", 0.3188, 0.2477, 0.1287], ["O", "4e", 0.0255, 0.105, 0.8552], ["O", "4e", 0.0948, 0.1092, 0.4111], ["O", "4e", 0.1607, 0.6581, 0.2668], ["O", "4e", 0.1757, 0.6535, 0.4656], ["O", "4e", 0.2124, 0.6336, 0.8673], ["O", "4e", 0.2946, 0.1111, 0.628], ["O", "4e", 0.3268, 0.1745, 0.2259], ["O", "4e", 0.3287, 0.1674, 0.036], ["O", "4e", 0.4311, 0.6396, 0.0955], ["O", "4e", 0.5047, 0.5792, 0.6442]], "relaxed_in": "r²SCAN", "starting_structure": "a calculated one from the Open Quantum Materials Database"}, "ground_state": {"method": "r²SCAN", "program": "dft", "energy_above_hull_meV_per_atom": 43, "magnetic_order": "ferrimagnetic"}, "notes_on_the_results": {"notes": ["The gap of these bands, 0.96 eV, is well under HSE06's, 3.40, but HSE06 can overstate the gaps of such compounds, so either may be the nearer.", "The remaining notes are on the crystal's structure and ground state.", "Without a U, the gap in r²SCAN of a compound with moments on an open d shell can be several times too narrow."]}, "run_times": {"this_property": ["r²SCAN single point with band energies, 11 runs (72 atoms, 60 k-points, spin-polarised): from 2.0 min (bands at 26 k-points) to 4.7 min (bands at 108 k-points) on 16 vCPUs (AMD EPYC), summing to 41 min.", "BoltzTraP2, band interpolation and Boltzmann transport (72 atoms, 30 bands, 435 irreducible k-points): 7 s on 4 vCPUs (AMD EPYC).", "Together these used 11 vCPU-hours."]}}